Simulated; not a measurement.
{"formula": "CrHBr4", "space_group": "C2/c", "property": "Bader charges", "method": {"name": "r²SCAN+U+rVV10 (U = 1 eV on Cr), with Bader's analysis of the density", "program": "our DFT code", "known_error": "In our tests on over 100 crystals, our DFT code's and VASP's mean charges of an element differed by 0.01 e in the median, and by about 0.3 e at most, in perchlorates, where our DFT code's match a calculation with all the electrons."}, "notes": ["Sites are numbered by element in the order of the structure's list, and are given only where an element's atoms differ by 0.05 e or more.", "A Bader charge is not an oxidation state: in a salt it's usually smaller, and in an alloy it also counts how the atoms share the space.", "Our own script averages the atoms' charges, and gives any maximum of the density on a bond between two like atoms of a non-metal or metalloid to those atoms.", "The remaining notes are on the crystal's structure and ground state.", "In our tests on five chlorides and bromides, the gap in r²SCAN with a U was up to 1.5 eV too narrow.", "r²SCAN+U+rVV10 can choose the wrong magnetic order, or give one to a crystal that really has none."], "caution": "The crystal's structure or ground state is in some doubt; see the notes after the results.", "values": {"mean_charges_e": {"Cr": 1.49, "H": 0.29, "Br": -0.44}, "charges_of_unlike_sites_e": {"Br1": -0.5, "Br2": -0.39}, "mean_basin_volumes_Å3": {"Cr": 10.1, "H": 3.7, "Br": 33.7}}, "structure": {"cell": {"a": 5.967, "b": 17.677, "c": 6.39, "beta": 93.62}, "sites": [["Cr", "4e", 0, 0.0508, 0.25], ["H", "4e", 0, 0.6457, 0.25], ["Br", "8f", 0.2337, 0.0498, 0.5886], ["Br", "8f", 0.2471, 0.1529, 0.1117]], "relaxed_in": "r²SCAN+U+rVV10 (U = 1 eV on Cr)", "starting_structure": "a calculated one from the Alexandria database"}, "ground_state": {"method": "r²SCAN+U+rVV10", "program": "our DFT code", "energy_above_hull_meV_per_atom": 59, "magnetic_order": "ferromagnetic", "kind_of_order_is_decided_in_this_method": false}, "notes_on_the_results": {"notes": ["The basins leave out 12% of the cell, where the density is under 0.001 electrons per bohr³.", "The remaining notes are on the crystal's structure and ground state.", "The magnetic order is undecided, since the lowest states are too close to rank with confidence.", "The gap depends on the order: in r²SCAN+U+rVV10 and on the same k-points, another state, with opposed spins and no net moment, has a gap that is 0.22 eV wider."]}, "run_times": {"this_property": ["Our DFT code, r²SCAN+U+rVV10 single point with Bader charges (12 atoms, 144 k-points, spin-polarised): 37 s on 16 vCPUs (Intel Xeon)."]}}